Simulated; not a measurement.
{"material": "amorphous Si₁₈Se₇₄Te₈", "family": "infrared chalcogenide glasses", "design": {"base": "Se", "second": "Te", "second_percent": 8, "third": "Si", "third_percent": 18, "fourth": null, "fourth_percent": 0}, "nominal_atomic_percent": {"Se": 74.0, "Si": 18.0, "Te": 8.0}, "method": "One cell of this glass, which learned potentials quenched from the melt and DFT then relaxed. One cell's values scatter about the glass's. The melts were cooled under a load, which was chosen to bring six trial glasses near their measured densities. So fast a quench leaves more disorder than a real glass has, and the composition may really crystallise or unmix. VASP then calculated the cells in r²SCAN+rVV10 at one k-point, without spin. A cell counts as relaxed if no force is over 0.15 eV/Å. A learned potential proposes how the ions follow a strain or a field, and directions in which it slides are pinned. That can leave one cell's modulus a fifth too high. The moduli are Voigt's averages, an upper bound. Neighbours are counted within 0.4 Å of the sum of their covalent radii but not across four-membered rings, and their means are over the atoms. The mean bond length averages each kind of bond's median. The formation energy is from the elements' crystals and molecules, whose runs had their own cutoff and k-meshes, with no correction. The electrons' responses are plain r²SCAN's. The spectrum is of independent electrons on a finer mesh, with the empty bands raised by HSE06's shift. Tauc's line is fitted where α is 100,000 to 400,000 per cm. The index is at 1550 nm, from that spectrum alone. The index leaves out the defects' absorption, below the Tauc gap or under 0.25 eV in r²SCAN. A nearly gapless cell's index can be a fifth from the others'.", "check_against_measurements": {"summary": "Against measurements on chalcogenide films and glasses, this method's mean error, and its root-mean-square error in a change, were: density 3% low and 4% (32 cases, and 1 with no value); Young's modulus 14% low and 20% (32 cases); index 7% high and 11% (18 cases); dielectric constant κ 4% high and 24% (8 cases, and 2 with no value); Tauc gap 22% low and 29% (27 cases). Over amorphous materials of all sorts, they were 1% high and 2% for 50 bond lengths, and 1% high and 13% for 53 coordination numbers. Between like materials the Tauc gap did no better than predicting no change. There were too few cases to judge dielectric constant κ. No formation energy or thermal conductivity was compared.", "properties": {"density": {"bar": "met", "least_change_taken_as_resolved": "10%"}, "Young's modulus": {"bar": "missed, with an error in a change of 20%, against a bar of 13% and 44% for predicting no change", "least_change_taken_as_resolved": "22%"}, "refractive index": {"bar": "missed, with an error in a change of 11%, against a bar of 3.5% and 22% for predicting no change", "least_change_taken_as_resolved": "13%"}, "mean bond length": {"bar": "missed, with an error in a change of 2.7% among films, against a bar of 2% and 22% for predicting no change", "least_change_taken_as_resolved": "4%"}, "mean coordination number": {"bar": "missed, with an error in a change of 13% (15% among films), against a bar of 10% and 69% for predicting no change", "least_change_taken_as_resolved": "17%"}}, "failed": {"Tauc gap, between like materials": "an error in a change of 29%, against a bar of 9% and 24% for predicting no change"}}, "atoms_in_the_cell": {"Se": 74, "Si": 18, "Te": 8}, "density_g_per_cm3": 3.935, "youngs_modulus_gpa": 12.435, "mean_coordination": 2.36, "mean_bond_length_angstrom": 2.347, "formation_energy_ev_per_atom": -0.18, "bulk_modulus_gpa": 9.929, "shear_modulus_gpa": 4.815, "failures": [], "structure_from_the_learned_potential": {"cubic_cell_side_angstrom": 14.744, "positions_angstrom": {"Se": [[14.334, 4.487, 3.19], [6.725, 13.299, 8.095], [12.285, 13.368, 3.67], [4.002, 11.368, 13.134], [3.301, 0.033, 2.29], [2.976, 11.419, 4.208], [5.257, 3.503, 1.094], [12.997, 5.716, 9.892], [12.28, 8.629, 12.416], [9.131, 7.374, 10.168], [10.681, 2.945, 0.72], [7.263, 2.779, 1.954], [10.609, 13.427, 9.655], [14.163, 9.016, 8.637], [11.194, 11.475, 0.522], [1.922, 3.119, 0.095], [1.308, 2.695, 11.064], [6.739, 8.429, 7.327], [0.124, 1.676, 1.013], [12.578, 2.873, 6.064], [8.651, 1.913, 0.197], [3.643, 8.756, 1.287], [8.722, 13.406, 2.608], [14.681, 6.092, 6.27], [1.327, 6.846, 11.126], [5.884, 0.628, 5.078], [9.409, 0.207, 10.978], [0.863, 11.501, 10.958], [10.607, 10.076, 3.736], [0.604, 14.56, 8.536], [1.526, 9.266, 0.256], [0.162, 7.603, 1.081], [5.563, 5.73, 0.282], [11.374, 2.033, 2.739], [4.732, 8.187, 10.777], [10.063, 13.098, 13.95], [10.192, 8.182, 0.797], [7.357, 10.689, 0.156], [11.369, 6.292, 4.844], [11.114, 5.405, 13.125], [7.225, 11.359, 5.034], [3.309, 5.735, 7.614], [6.952, 12.065, 11.365], [9.053, 6.207, 1.534], [8.522, 8.226, 12.29], [4.239, 10.144, 9.502], [6.429, 14.053, 14.524], [13.078, 12.2, 6.793], [4.496, 1.924, 12.222], [5.191, 2.355, 8.3], [4.913, 8.571, 5.778], [0.182, 5.941, 12.991], [9.372, 14.39, 6.069], [0.901, 14.411, 4.96], [0.603, 12.704, 1.503], [7.546, 2.29, 8.017], [12.228, 7.646, 8.79], [3.817, 13.691, 10.076], [9.768, 10.873, 7.413], [2.696, 2.727, 5.659], [2.119, 14.433, 13.362], [2.936, 6.099, 3.735], [3.073, 7.999, 7.049], [5.773, 4.387, 5.152], [12.5, 0.091, 1.825], [11.792, 11.977, 11.037], [7.485, 5.772, 9.667], [2.041, 11.563, 7.426], [8.366, 7.857, 5.729], [3.037, 8.069, 12.332], [10.29, 3.291, 6.524], [14.65, 8.256, 3.363], [12.665, 1.578, 9.951], [10.455, 2.188, 10.082]], "Si": [[7.348, 0.354, 6.828], [4.719, 11.795, 10.996], [12.853, 6.45, 12.078], [0.696, 6.26, 4.124], [13.134, 4.878, 5.09], [8.201, 12.822, 0.49], [3.564, 4.841, 5.512], [2.34, 1.926, 12.954], [10.449, 7.597, 13.349], [10.62, 12.147, 2.673], [1.95, 13.217, 3.298], [6.144, 12.015, 13.499], [0.46, 13.083, 6.776], [9.02, 10.044, 5.407], [1.826, 12.817, 9.345], [1.546, 14.652, 0.826], [4.931, 2.455, 6.027], [8.311, 12.463, 6.72]], "Te": [[6.691, 6.933, 2.214], [9.658, 4.495, 4.321], [7.57, 4.202, 11.691], [13.591, 9.749, 6.298], [13.661, 2.947, 11.914], [4.493, 10.94, 2.178], [13.892, 13.07, 12.021], [4.843, 4.46, 11.938]]}}, "structure_relaxed_by_dft": {"cubic_cell_side_angstrom": 14.596, "positions_angstrom": {"Se": [[14.065, 4.584, 3.089], [6.435, 13.166, 7.866], [12.313, 13.174, 3.747], [4.104, 11.174, 13.063], [3.351, 14.562, 2.262], [3.011, 11.225, 4.196], [5.339, 3.369, 1.021], [12.869, 5.745, 9.632], [12.237, 8.541, 12.271], [8.732, 7.61, 10.052], [10.847, 2.999, 0.841], [7.386, 2.775, 1.835], [10.343, 13.259, 9.681], [14.076, 9.054, 8.429], [11.272, 11.298, 0.599], [2.015, 3.036, 0.004], [1.311, 2.585, 10.826], [6.535, 8.448, 7.32], [0.241, 1.675, 0.994], [12.669, 2.933, 6.133], [8.848, 2.059, 0.049], [3.331, 8.585, 1.08], [8.817, 13.361, 2.583], [14.307, 6.448, 6.054], [1.358, 6.802, 10.911], [6.094, 0.93, 4.893], [9.214, 14.588, 11.253], [0.88, 11.313, 10.963], [10.477, 9.882, 3.721], [0.572, 14.426, 8.556], [1.346, 9.208, 14.487], [14.477, 7.662, 0.812], [5.401, 5.719, 0.395], [11.371, 1.863, 2.791], [4.806, 7.942, 10.482], [10.237, 12.957, 13.789], [10.223, 7.998, 0.844], [7.498, 10.625, 0.201], [10.977, 6.112, 4.881], [11.034, 5.306, 12.898], [7.145, 11.233, 4.873], [2.913, 5.687, 7.497], [6.979, 11.834, 11.179], [9.051, 6.022, 1.513], [8.424, 8.123, 12.279], [4.158, 9.991, 9.405], [6.575, 13.964, 14.243], [12.845, 12.172, 6.822], [4.491, 1.947, 11.866], [4.962, 2.298, 8.145], [4.708, 8.536, 5.766], [0.242, 5.802, 12.753], [9.305, 14.268, 6.142], [0.922, 14.256, 4.918], [0.649, 12.495, 1.47], [7.336, 2.23, 8.21], [12.098, 7.776, 8.726], [3.796, 13.508, 10.02], [9.574, 10.759, 7.387], [2.652, 2.724, 5.397], [2.115, 14.189, 13.175], [2.785, 6.222, 3.622], [2.828, 7.998, 6.998], [5.623, 4.626, 5.18], [12.546, 14.58, 1.844], [11.578, 11.645, 10.841], [8.119, 5.214, 9.813], [1.951, 11.435, 7.367], [8.169, 7.717, 5.794], [3.223, 7.767, 12.14], [10.428, 3.189, 6.895], [14.345, 8.415, 3.062], [12.267, 1.531, 9.786], [10.173, 2.133, 10.496]], "Si": [[7.262, 0.427, 6.814], [4.734, 11.599, 10.901], [12.772, 6.36, 11.845], [0.526, 6.445, 3.92], [12.913, 4.94, 5.032], [8.339, 12.764, 0.451], [3.358, 4.909, 5.394], [2.379, 1.809, 12.699], [10.433, 7.499, 13.227], [10.631, 11.988, 2.711], [1.976, 13.025, 3.275], [6.252, 11.865, 13.347], [0.395, 12.987, 6.753], [8.884, 9.885, 5.375], [1.792, 12.655, 9.319], [1.6, 14.449, 0.79], [4.882, 2.586, 5.881], [8.134, 12.34, 6.617]], "Te": [[6.743, 6.773, 2.252], [9.467, 4.067, 4.707], [7.228, 4.595, 12.033], [13.378, 9.773, 6.109], [13.515, 2.919, 11.622], [4.383, 10.616, 2.118], [13.629, 12.741, 11.934], [4.458, 4.542, 11.784]]}}, "run_times": ["melt and quench on a learned NEP in LAMMPS, and an anneal on PET-MAD-S 1.6, 6 runs (100 atoms): 698 to 1,073 s each on 4 vCPUs (AMD EPYC, Intel Xeon).", "r²SCAN+rVV10 relaxation in VASP, 6 runs (100 atoms): 556 to 1,237 s each on 16 vCPUs (AMD EPYC, Intel Xeon).", "r²SCAN response to a field in VASP, 4 runs (100 atoms): 1,587 to 3,785 s each on 16 vCPUs (AMD EPYC, Intel Xeon).", "r²SCAN+rVV10 force constants in VASP, 4 runs (100 atoms): 481 to 715 s each on 16 vCPUs (AMD EPYC, Intel Xeon).", "r²SCAN+rVV10 elastic constants in VASP, 6 runs (100 atoms): 933 to 2,047 s each on 16 vCPUs (AMD EPYC).", "HSE06 levels in VASP, 4 runs (100 atoms): 163 to 224 s each on 16 vCPUs (AMD EPYC).", "r²SCAN optical spectrum in VASP, 4 runs (100 atoms): 548 to 1,176 s each on 16 vCPUs (AMD EPYC)."]}